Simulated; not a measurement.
{"formula": "Ni7PtSi8", "space_group": "P-1", "property": "surface energy and work function", "of": {"face": "(-1 1 1)", "termination": "2 Si, with NiPt at 0.09 Å beneath it as cut"}, "method": {"name": "r²SCAN on a slab", "program": "dft", "known_error": "In our r²SCAN tests, work functions were 0.2 eV too low on average and up to 0.7 (37 faces of 16 crystals), and five elements' mean surface energies within 21% of measurement; compounds' are untested."}, "notes": ["The slab has no spin, so any moment that Ni would take up at the face is left out.", "The surface stress is rough: in our test on one face of a metal, it went from 0.8 to 1.9 N/m with the mesh and the thickness.", "The cut breaks 21.9 Ni–Si (2.30 to 2.47 Å), 4.4 Ni–Ni (2.68 to 2.74 Å), 4.4 Ni–Pt (2.75 to 2.76 Å), 4.4 Pt–Si (2.37 to 2.49 Å) and 4.4 Si–Si (2.62 to 2.66 Å) bonds per nm², for the two new faces together.", "The slab is bare and stoichiometric. A learned potential (PET-OMat) chose its cut and starting positions, from which r²SCAN relaxed it. A reconstruction may have been missed, and no other thickness was tried.", "The values leave out spin–orbit coupling."], "values": {"surface_energy_J_per_m2": 1.69, "work_function_eV": 4.67, "tensile_surface_stress_averaged_over_directions_N_per_m": 1.9, "outer_atoms_move_out_from_slab_middle_A": {"Si": -0.18}}, "structure": {"cell": {"a": 7.656, "b": 7.673, "c": 8.5, "alpha": 114.29, "beta": 114.22, "gamma": 95.03}, "sites": [["Ni", "2i", 0.0292, 0.3394, 0.3762], ["Ni", "2i", 0.1637, 0.9691, 0.6253], ["Ni", "2i", 0.2244, 0.914, 0.1265], ["Ni", "2i", 0.279, 0.5909, 0.8706], ["Ni", "2i", 0.3424, 0.53, 0.3794], ["Ni", "2i", 0.4132, 0.2199, 0.1277], ["Ni", "2i", 0.4682, 0.1573, 0.6195], ["Pt", "2i", 0.0911, 0.2807, 0.8744], ["Si", "2i", 0.066, 0.6376, 0.386], ["Si", "2i", 0.1123, 0.1903, 0.1305], ["Si", "2i", 0.1407, 0.067, 0.3815], ["Si", "2i", 0.2114, 0.6211, 0.1369], ["Si", "2i", 0.3071, 0.8889, 0.8759], ["Si", "2i", 0.3626, 0.4452, 0.6254], ["Si", "2i", 0.4018, 0.3054, 0.8744], ["Si", "2i", 0.4431, 0.8617, 0.6256]], "relaxed_in": "r²SCAN", "starting_structure": "an ordered model of a disordered alloy, made by putting other elements into a structure from the Materials Project or the Crystallography Open Database and relaxing it with the learned potential PET-OMat", "slab": {"atoms": 96, "thickness_A": 13.0, "surface_cell": {"a": 8.8, "b": 10.35, "gamma": 90.0}}}, "ground_state": {"method": "r²SCAN", "program": "dft", "energy_above_hull_meV_per_atom": 6, "magnetic_order": "none"}, "notes_on_the_results": {"notes": ["Another cut of this face gives 1.67 J/m²."]}, "run_times": {"this_property": ["The learned potential PET-OMat, first guess at the structure, which DFT may not use (32 atoms): 10 s on 4 vCPUs (Intel Xeon).", "The learned potential PET-OMat, screening and relaxations of candidate slabs, 3 runs (at most 112 atoms): from 49 s (1 face) to 3.6 min (14 faces) on 16 vCPUs, summing to 5.3 min.", "r²SCAN relaxation in a fixed cell, 4 runs (cell with vacuum): from 75 s (64 atoms, 25 k-points, 5 steps) to 2.9 min (96 atoms, 20 k-points, 5 steps) on 16 vCPUs (AMD EPYC), summing to 6.8 min.", "r²SCAN relaxation in a fixed cell (96 atoms, 20 k-points, cell with vacuum, 5 steps): 7 s on one H100 GPU.", "r²SCAN single point, 5 runs: from 70 s (32 atoms, 560 k-points) to 4.0 min (96 atoms, 42 k-points, cell with vacuum) on 16 vCPUs, summing to 11 min.", "r²SCAN single point, 3 runs: from 7 s (32 atoms, 640 k-points) to 8 s (96 atoms, 42 k-points, cell with vacuum) on one H100 GPU, summing to 22 s.", "Together these used 6.1 vCPU-hours and 29 s of an H100.", "These runs were for 5 cuts of its faces together."]}}